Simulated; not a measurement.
{"material": "amorphous Ge₃₀Te₄₃Se₂₇", "nominal_atomic_percent": {"Ge": 30.0, "Se": 27.0, "Te": 43.0}, "how_its_cells_were_made": "A learned potential (a NEP) cooled 6 melts of about 100 atoms (starting temperature 1200 K) at 0.7 K/ps, under 0.3 GPa, and another, PET-MAD, annealed them. VASP, in r²SCAN+rVV10 without spin, then relaxed each glass's atoms and volume at 0 K. The melts were cooled under a load, which was chosen to bring six trial glasses near their measured densities. So fast a quench leaves more disorder than a real glass has, and the composition may really crystallise or unmix.", "cell": "Number 4 of 6. One cell's values scatter about the glass's.", "atoms_in_the_cell": {"Ge": 30, "Se": 27, "Te": 43}, "structure": {"method": "A learned potential's quench, last relaxed in r²SCAN+rVV10 by our DFT code.", "cubic_cell_side_angstrom": 14.934, "positions_angstrom": {"Ge": [[10.31, 3.29, 2.55], [11.39, 6.84, 5.68], [12.26, 9.68, 3.59], [3.29, 7.96, 4.44], [3.87, 4.82, 14.7], [12.69, 12.77, 12.8], [3.15, 10.06, 13.56], [13.0, 13.99, 9.41], [5.1, 8.06, 1.03], [13.78, 14.18, 5.85], [7.33, 9.3, 8.52], [7.99, 1.06, 0.48], [1.7, 13.5, 0.86], [2.11, 6.5, 8.16], [11.36, 10.9, 0.87], [14.84, 4.45, 13.95], [6.62, 2.35, 9.32], [2.04, 10.24, 2.35], [6.51, 2.97, 12.75], [1.85, 12.23, 11.71], [6.28, 6.1, 7.89], [1.7, 14.34, 8.28], [1.51, 0.63, 3.67], [9.29, 4.57, 14.57], [2.79, 2.81, 0.93], [5.7, 14.19, 8.95], [12.21, 6.21, 12.08], [12.21, 2.2, 5.06], [8.19, 10.04, 1.07], [13.52, 5.44, 8.54]], "Se": [[2.98, 12.85, 9.61], [11.6, 13.11, 14.9], [7.4, 7.7, 1.11], [0.08, 13.35, 12.97], [0.98, 8.63, 3.68], [9.87, 5.54, 1.67], [1.58, 12.42, 3.15], [6.81, 0.68, 13.4], [14.6, 1.44, 5.62], [3.95, 6.18, 1.88], [10.27, 10.93, 3.03], [6.86, 4.54, 14.51], [12.44, 3.3, 8.34], [8.21, 7.11, 8.86], [1.33, 9.88, 0.11], [1.82, 9.82, 11.59], [6.45, 3.79, 7.37], [4.62, 1.44, 10.27], [13.48, 10.1, 1.6], [7.92, 3.54, 10.9], [2.11, 3.09, 3.32], [13.7, 6.48, 6.38], [0.75, 4.95, 9.4], [10.1, 9.41, 14.53], [7.74, 0.53, 8.32], [11.93, 7.35, 3.42], [4.8, 8.38, 13.6]], "Te": [[1.9, 5.94, 13.26], [9.07, 11.13, 9.02], [0.81, 2.01, 14.33], [6.25, 6.93, 5.41], [11.59, 14.37, 7.26], [7.15, 12.21, 14.24], [10.9, 0.04, 3.75], [13.5, 5.87, 0.72], [4.05, 12.51, 13.25], [8.27, 13.54, 1.45], [6.81, 9.57, 5.93], [7.45, 1.1, 4.52], [10.02, 3.91, 7.97], [12.94, 10.32, 6.03], [4.09, 3.45, 12.07], [3.71, 0.45, 1.6], [2.79, 5.57, 5.8], [9.66, 6.07, 12.51], [11.43, 14.57, 11.37], [13.18, 3.8, 12.04], [10.5, 9.2, 6.58], [12.2, 7.32, 9.72], [4.72, 13.23, 6.45], [13.9, 11.49, 9.53], [1.07, 8.83, 7.86], [14.53, 0.29, 1.58], [12.3, 10.52, 11.63], [0.03, 0.81, 9.64], [9.82, 4.77, 5.34], [5.35, 9.87, 10.08], [6.81, 2.6, 2.27], [13.05, 3.38, 2.77], [10.36, 2.14, 14.8], [13.14, 13.35, 3.45], [3.36, 0.7, 6.67], [0.28, 4.7, 4.48], [6.96, 12.25, 10.56], [4.37, 6.76, 9.57], [3.41, 9.59, 6.67], [4.64, 10.24, 2.39], [0.61, 12.52, 6.78], [6.38, 13.56, 4.0], [13.59, 7.75, 13.63]]}}, "density": {"method": "The volume that VASP's r²SCAN+rVV10 gave after the learned potential's quench.", "known_error": "It was about 4% under the measured density in 32 chalcogenide glasses and films.", "g_per_cm3": 4.88}, "thermal_conductivity": {"method": "Calculated by the harmonic theory of Allen and Feldman, in r²SCAN+rVV10 without spin, by our plane-wave PAW DFT code. That relaxed the cell's atoms again at its volume, to 0.003 eV/Å, and found its force constants by perturbation theory, at 300 eV and Γ. They were interpolated to 4×4×4 wavevectors, with the long-ranged forces of the Born charges. A mode's diffusivity sums its couplings to the others by the heat flux, and we gave that sum's delta function a Gaussian's standard deviation of 0.32 meV, which is four spacings of the lower half of the modes. The modes have Bose–Einstein statistics, and the structure is frozen at every temperature. Anharmonicity, the long free paths of sound waves, any electrons' heat and a film's interfaces are left out.", "known_error": "It usually reads low, and it failed its check on changes. For about 35 chalcogenide glasses and films at room temperature, it gave a median of about 0.75 of the measured value, and 0.6 to 1.15 for eight in ten. Most bulk selenides read about 0.7, as did Ge₂Sb₂Te₅, the best-measured film, while one laboratory's films and two Te-rich glasses mostly read high. It followed the changes among bulk Ge–Ga–Se glasses, but among like tellurides it did worse than assuming none. Other temperatures are unchecked, and many such glasses soften or crystallise below 600 K.", "at_300_k_w_per_m_k": 0.122, "along_x_y_and_z_at_300_k_w_per_m_k": [0.117, 0.107, 0.143], "by_temperature_w_per_m_k": {"100 K": 0.114, "150 K": 0.119, "200 K": 0.121, "250 K": 0.122, "300 K": 0.122, "400 K": 0.123, "500 K": 0.123, "600 K": 0.123}}, "dielectric_response": {"method": "Perturbation theory in r²SCAN+rVV10 by our DFT code, on one shifted k-point, with the ions' part from the harmonic modes at Γ. One soft mode can dominate that part in a cell.", "known_error": "These weren't checked against measurements, and defect levels in a quenched cell's gap can inflate them. In 99 chalcogenide cells the electronic constant was a median 6% above that of a method in VASP, and the static one 9%. In this cell, the program warned that the k-points may be too few for this response.", "electronic_dielectric_constant": 14.0, "static_dielectric_constant": 26.9, "mean_born_charges_e": {"Ge": 2.26, "Se": -1.51, "Te": -0.63}}, "run_times": ["r²SCAN+rVV10 relaxation, perturbation theory with a field and Allen–Feldman sums in our DFT code (100 atoms): 3,307 s on 16 vCPUs (AMD EPYC)."]}